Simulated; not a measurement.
{"formula": "FrRbAu4P2", "space_group": "I-4m2", "property": "spin–orbit splittings at the band edges", "method": {"name": "r²SCAN with spin–orbit coupling", "program": "dft", "known_error": "In our tests on 11 semiconductors with no atom heavier than tellurium, r²SCAN's split-off energies were typically 5% under the measured ones (in Carrier and Wei, arXiv:cond-mat/0403409), while its gaps are usually too narrow, and its spin splittings have had only one test against measurement (Sakano et al., arXiv:1205.3005)."}, "notes": ["The bands, and so the gap, were made self-consistent with spin–orbit coupling, with no atom moved.", "The remaining notes are on the crystal's structure and ground state.", "Nearly all the compounds of Fr from which the hull is built are copies of like elements' compounds, so a missing competing phase is likelier than usual.", "The gap in r²SCAN+rVV10 is typically 20 to 30% too narrow, by our tests.", "With spin–orbit coupling a gap in r²SCAN+rVV10 is usually too narrow, so it needn't be nearer the real one than the gap without."], "structure": {"cell": {"a": 6.025, "c": 14.221}, "sites": [["Fr", "2a", 0, 0, 0], ["Rb", "2c", 0, 0.5, 0.25], ["Au", "8i", 0.2478, 0, 0.3737], ["P", "2b", 0, 0, 0.5], ["P", "2d", 0, 0.5, 0.75]], "relaxed_in": "r²SCAN+rVV10", "starting_structure": "a guess, made by putting other elements into another crystal's structure, with its cell estimated from like compounds, by learned potentials and a fit to DFT's volumes"}, "values": {"r²SCAN_gap_without_the_coupling_eV": 1.3, "r²SCAN_gap_with_the_coupling_eV": 1.14, "valence_top_at": "Γ", "conduction_bottom_at": "Γ", "valence_spin_splitting_meV": 0, "valence_spin_splitting_coefficient_α_eV_Å": 0.07, "conduction_spin_splitting_meV": 1, "conduction_spin_splitting_coefficient_α_eV_Å": 0.1}, "ground_state": {"method": "r²SCAN+rVV10", "program": "dft", "energy_above_hull_meV_per_atom": 16, "magnetic_order": "none"}, "notes_on_the_results": {"notes": ["Without the coupling, neither edge is a threefold level that lies clear of the other bands, so no split-off energy is given.", "Spins at the valence edge: the band's two branches lie within 1 meV of each other. Near Γ they part by 2αk, with a linear coefficient α of 0.07 eV Å across [0 0 1] and next to nothing along it. The two branches carry next to no spin.", "Spins at the conduction edge: the band's two branches lie within 1 meV of each other. Near Γ they part by 2αk, with a linear coefficient α of 0.10 eV Å across [0 0 1] and next to nothing along it. The spins turn the opposite way to k as k goes round the point, in Dresselhaus's pattern. Their component along any one axis makes up at most 50% of their squared length, with each direction of k weighted by its splitting squared. Rashba's pattern makes up 0% of the spins' squared length, with the same weights."]}, "run_times": {"this_property": ["r²SCAN single point, 2 runs (8 atoms): 6 s (32 k-points) and 16 s (147 k-points) on 4 vCPUs.", "r²SCAN single point with band energies, 3 runs (8 atoms, 32 k-points): from 9 s (bands at 11 k-points) to 18 s (bands at 39 k-points) on 4 vCPUs (AMD EPYC), summing to 38 s.", "r²SCAN+SOC single point with band energies (8 atoms, 32 k-points, with a search for the band edges over many further k-points): 1.9 min on 16 vCPUs (Intel Xeon).", "Together these used 34 vCPU-minutes."]}}